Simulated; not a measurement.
{"formula": "Bi2FeSnO6", "space_group": "P2_1/c", "property": "Mössbauer parameters", "of": {"nucleus": "119Sn"}, "method": {"name": "r²SCAN", "program": "dft", "known_error": "In our tests its isomer shifts missed 27 measured ones by 0.12 mm/s on average, and its splittings were typically a quarter off, and too large for tin(II)."}, "notes": ["The parameters are for atoms at rest. Velocities are for the γ ray of 23.87 keV. They are calculated without the U, on the structure and in the magnetic order that r²SCAN+U gave. The splitting has the sign of eQVzz, for the excited level's tabulated quadrupole moment Q of −132 mb (Stone, IAEA, INDC(NDS)-0833, 2021).", "The hyperfine field rests on the calculated magnetic order, leaves out its orbital and dipolar parts, and isn't given as a value. At Sb in Pd₂MnSb it was 15% too large (Phys. Rev. C 13, OSTI 7362589).", "The isomer shift is against CaSnO₃ or SnO₂, from the density at the nucleus by a straight line that is fitted to the measured shifts of 27 sites. How well it ranks similar crystals hasn't been tested.", "Spin–orbit coupling is left out, which can move the gradients at and beside Bi and Sn. In our tests it moved some heavy elements' by next to nothing, and Bi's in Bi₂Se₃ by over half.", "The gradients are those of the magnetic state, whose order, uneven filling of the orbitals or slight distortion can give a site a gradient or an asymmetry that the structure's symmetry forbids.", "The remaining notes are on the crystal's structure and ground state.", "In our tests on oxides, the gap in r²SCAN with a U missed measured ones by 0.5 eV on average, and was about as often too wide as too narrow.", "With spin–orbit coupling a gap in r²SCAN+U is usually too narrow, so it needn't be nearer the real one than the gap without.", "r²SCAN+U can choose the wrong magnetic order, or give one to a crystal that really has none."], "caution": "The crystal's structure or ground state is in some doubt; see the notes after the results.", "values": {"sites": {"Sn": {"isomer_shift_mm_per_s": 0.25, "quadrupole_splitting_mm_per_s": -0.28, "Vzz_1e21_V_per_m2": 3.24, "asymmetry": 0.49, "Vzz_axis": "at 79° to its shortest bond (to O)", "contact_hyperfine_field_T": null}}}, "structure": {"cell": {"a": 5.539, "b": 6.016, "c": 9.507, "beta": 124.6}, "sites": [["Bi", "4e", 0.2384, 0.0469, 0.7502], ["Fe", "2a", 0, 0, 0], ["Sn", "2d", 0.5, 0, 0.5], ["O", "4e", 0.1348, 0.1723, 0.453], ["O", "4e", 0.279, 0.7004, 0.4451], ["O", "4e", 0.3681, 0.0389, 0.2476]], "relaxed_in": "r²SCAN+U (U = 2.5 eV on Fe)", "starting_structure": "a calculated one from the Alexandria database"}, "ground_state": {"method": "r²SCAN+U", "program": "dft", "energy_above_hull_meV_per_atom": 63, "magnetic_order": "antiferromagnetic"}, "notes_on_the_results": {"notes": ["At Sn the calculation gives a contact hyperfine field of size 4.0 T.", "By Löwdin's projections, Sn's valence shell holds 0.86 s and 1.54 p electrons, of which the p orbital along the axis of Vzz holds 0.51 electrons, and the two across it 0.52 each on average. These counts move charge from anions to cations, so they compare only between sites with like neighbours, and to about 0.03 electron. In our tests an imbalance of under 0.2 electron followed the gradient poorly. In a few test crystals an s electron was worth about +3.6 mm/s of shift, and a p electron −0.4.", "The remaining notes are on the crystal's structure and ground state.", "The electrons with a U may settle in several states, and this is the lowest that a search found in this cell."]}, "run_times": {"this_property": ["r²SCAN single point, 3 runs (20 atoms, spin-polarised): from 21 s (36 k-points) to 66 s (144 k-points) on 16 vCPUs (AMD EPYC), summing to 2.5 min.", "r²SCAN single point with electric field gradients (20 atoms, 144 k-points, spin-polarised): 48 s on 16 vCPUs (AMD EPYC).", "Together these used 53 vCPU-minutes."]}}